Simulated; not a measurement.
{"formula": "MoPd6Ga", "space_group": "P4/mmm", "property": "relaxed structure and formation energy", "method": {"name": "r²SCAN", "program": "dft", "known_error": "On alloys and other crystals with few anions or none in our tests, it missed measured formation enthalpies by 0.05 eV per atom and volumes by 1.5% on average. Its competing phases and elements may have used any of our builds. Put on one zero, their energies agreed within 0.13 meV per atom in nine of ten, but about one magnetic run in fifty ended in another state."}, "notes": ["A learned potential took the relaxation's first steps, and DFT finished it. No distortion of lower symmetry was looked for, except any that an order of spins or orbitals brings, so the crystal may be unstable against one.", "The hull is built from a list of measured and predicted phases of these elements, in the same method. Most of those were relaxed by a learned potential and then loosely by DFT, which in a few left the potential's cell as it was.", "In our tests the cohesive energies of 22 transition metals missed by 0.4 eV per atom on average, and a compound carries its elements' errors in proportion.", "The states at the Fermi level are averaged over about 0.1 eV.", "A label such as Pd1 counts that element's sites, in the structure's order.", "The formation energy is relative to bcc Mo, fcc Pd (ferromagnetic in r²SCAN, unlike the real metal; the moments lower that metal by about 10 meV per Pd atom) and α-Ga.", "Our list of phases has no other structure of this formula, so none was compared.", "r²SCAN can give a metal moments that are too large, or that the real one lacks, and can choose the wrong order."], "structure": {"cell": {"a": 3.897, "c": 7.796}, "sites": [["Mo", "1a", 0, 0, 0], ["Pd", "1c", 0.5, 0.5, 0], ["Pd", "1d", 0.5, 0.5, 0.5], ["Pd", "4i", 0, 0.5, 0.2473], ["Ga", "1b", 0, 0, 0.5]], "relaxed_in": "r²SCAN", "before_relaxation": {"source": "a calculated one from the Alexandria database", "space_group": "P4/mmm", "cell": {"a": 3.926, "c": 7.888}, "sites": [["Mo", "1a", 0, 0, 0], ["Pd", "1c", 0.5, 0.5, 0], ["Pd", "1d", 0.5, 0.5, 0.5], ["Pd", "4i", 0, 0.5, 0.2462], ["Ga", "1b", 0, 0, 0.5]]}}, "values": {"formation_energy_eV_per_atom": -0.253, "energy_above_hull_meV_per_atom": 45, "cohesive_energy_eV_per_atom": 4.39, "band_gap_eV": 0.0, "states_at_fermi_level_per_eV_per_atom": 0.42, "unenhanced_sommerfeld_coefficient_mJ_per_K2_per_mol_of_atoms": 1.0, "density_g_per_cm3": 11.28, "volume_Å3_per_atom": 14.8, "magnetic_order": "antiferromagnetic", "kind_of_order_is_decided_in_this_method": true, "net_moment_μB_per_formula_unit": 0.0, "dimensions_of_bonding": 3, "is_polar": false, "nearest_neighbours_Å": {"Mo–Pd": 2.74, "Pd–Pd": 2.74, "Pd–Ga": 2.76}, "neighbours": {"Mo": "12 Pd (8 at 2.74 and 4 at 2.76 Å) [cuboctahedron]", "Pd1": "8 Pd at 2.74 Å and 4 Mo at 2.76 Å [cuboctahedron]", "Pd2": "4 Ga at 2.76 Å and 8 Pd at 2.77 Å [cuboctahedron]", "Pd3": "2 Mo at 2.74 Å, 8 Pd (2 at 2.74, 4 at 2.76 and 2 at 2.77 Å) and 2 Ga at 2.77 Å [cuboctahedron]", "Ga": "12 Pd (4 at 2.76 and 8 at 2.77 Å) [cuboctahedron]"}, "shortest_distances_of_other_pairs_Å": {"Mo–Mo": 3.9, "Ga–Ga": 3.9, "Mo–Ga": 3.9}, "lowest_mixture_of_other_formulas": [{"formula": "Pd13Ga5", "space_group": "C2/m", "share_of_atoms": 0.45, "formation_energy_eV_per_atom": -0.558, "structure_is_from": "the Materials Project"}, {"formula": "MoPd2", "space_group": "Immm", "share_of_atoms": 0.287, "formation_energy_eV_per_atom": -0.079, "structure_is_from": "the Materials Project"}, {"formula": "MoPd8", "space_group": "I4/mmm", "share_of_atoms": 0.263, "formation_energy_eV_per_atom": -0.092, "structure_is_from": "Alexandria"}], "energy_above_that_mixture_meV_per_atom": 45}, "run_times": {"relaxation_and_ground_state": ["The learned potential PET-MAD, first guess at the structure, which DFT may not use (8 atoms): 10 s on 4 vCPUs (AMD EPYC).", "r²SCAN single point, 12 runs: from 7 s (8 atoms, 294 k-points, light settings) to 31 s (8 atoms, 784 k-points, spin-polarised) on 4 vCPUs (AMD EPYC), summing to 3.6 min.", "r²SCAN single point, 4 runs (spin-polarised): from 11 s (16 atoms, 150 k-points, light settings) to 26 s (32 atoms, 100 k-points, light settings) on 16 vCPUs (AMD EPYC), summing to 68 s.", "r²SCAN relaxation (8 atoms, 300 k-points, spin-polarised, 5 steps): 11 s on 16 vCPUs (AMD EPYC).", "r²SCAN single point with band energies (16 atoms, 392 k-points, bands at 111 k-points, spin-polarised): 36 s on 16 vCPUs (AMD EPYC).", "Together these used 46 vCPU-minutes."]}}